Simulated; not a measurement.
{"formula": "MgCr2S4", "space_group": "P-3m1", "property": "orbital make-up of the electronic states", "method": {"name": "r²SCAN+rVV10, with Löwdin's projections of the states", "program": "our DFT code", "known_error": "In our tests on 61 crystals, our DFT code and VASP agreed within 0.05 eV on a centre and 1 point on a share nine times in ten, but another choice of orbitals often changes a share by 10 to 60% of itself, and typically moves a centre by 0.1 eV, or by 0.3 for an early metal's d and 0.7 for a metal's p."}, "notes": ["Our DFT code projects the states on free atoms' orbitals, made orthogonal by Löwdin's method, and our own script averages over energy, so counts and shares are approximate.", "A shell's centre is the mean energy of the middle 80% of its filled states, over all its element's atoms, and its marks are the means around their 10% and 90% points. Its count includes its share of the bonds, so a formally empty shell has one too.", "Energies are from the valence-band top, and states are counted down to −17 eV. A shell may have gaps between its marks, so its centre is a mean and needn't be a level. Weight in a distant band can pull a mark far out, and the centre too.", "The shares of the highest filled and the lowest empty state are means over any states that are degenerate with them. Those within 0.3 eV can differ, since a flatter band nearby can outweigh that state.", "The rest of the states lies in shells that aren't named, such as most elements' outer s, or in no orbital, as between the atoms. Most metals' empty p shells aren't projected on, so their neighbours' counts and shares take in part of that weight.", "The remaining notes are on the crystal's structure and ground state.", "Without a U, the gap in r²SCAN+rVV10 of a compound with moments on an open d shell can be several times too narrow.", "r²SCAN+rVV10 can choose the wrong magnetic order, or give one to a crystal that really has none."], "caution": "The crystal's structure or ground state is in some doubt; see the notes after the results.", "values": {"filled_shells": {"Cr 3d": {"electrons_per_atom": 4.7, "centre_eV": -2.66, "lower_mark_eV": -5.8, "upper_mark_eV": -1.2}, "S 3p": {"electrons_per_atom": 4.8, "centre_eV": -3.65, "lower_mark_eV": -5.9, "upper_mark_eV": -1.5}}, "shares_within_0.3_eV_of_the_valence_band_top_percent": {"S 3p": 64, "Cr 3d": 29, "the rest": 7}, "shares_within_0.3_eV_of_the_conduction_band_bottom_percent": {"Cr 3d": 56, "S 3p": 25, "the rest": 19}, "shares_of_the_highest_filled_state_percent": {"S 3p": 71, "Cr 3d": 22, "the rest": 7}, "shares_of_the_lowest_empty_state_percent": {"Cr 3d": 61, "S 3p": 23, "the rest": 15}, "other_spins_edge_below_the_valence_band_top_eV": 0.99, "other_spins_edge_above_the_conduction_band_bottom_eV": 0.45, "top_and_bottom_have_opposite_spins": false}, "structure": {"cell": {"a": 3.493, "c": 11.562}, "sites": [["Mg", "1a", 0, 0, 0], ["Cr", "2c", 0, 0, 0.2682], ["S", "2d", "1/3", "2/3", 0.1348], ["S", "2d", "1/3", "2/3", 0.6281]], "relaxed_in": "r²SCAN+rVV10", "starting_structure": "a calculated one from the Materials Project"}, "ground_state": {"method": "r²SCAN+rVV10", "program": "our DFT code", "energy_above_hull_meV_per_atom": 89, "magnetic_order": "ferromagnetic", "kind_of_order_is_decided_in_this_method": false}, "notes_on_the_results": {"notes": ["The remaining notes are on the crystal's structure and ground state.", "The crystal lies 89 meV per atom above another structure of this formula, one from the Materials Project in space group Fd-3m.", "The magnetic order is undecided, since the lowest states are too close to rank with confidence.", "The gap depends on the order: in r²SCAN+rVV10 and on the same k-points, another state, with opposed spins and no net moment, has a gap that is 0.06 eV wider."]}, "run_times": {"this_property": ["Our DFT code, r²SCAN+rVV10 single point with density of states (7 atoms, 300 k-points, 1,620-point k-mesh for the density of states, spin-polarised): 15 s on 16 vCPUs (AMD EPYC)."]}}